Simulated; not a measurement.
{"formula": "Co3S4", "space_group": "C2/m", "property": "electric field gradients and quadrupole couplings", "method": {"name": "r²SCAN", "program": "dft", "known_error": "In our tests on 74 crystals, none a known magnet or with a U, 83 quadrupole couplings lay typically 10% from the measured ones, but small ones can be far off, and in four salts with nearly degenerate d orbitals Fe's Mössbauer splittings were mostly 1.6 to 3 times too large."}, "notes": ["The gradients are for atoms at rest. Vzz is the tensor's principal value of largest size. A coupling is the size of eQVzz/h, for the isotope's tabulated quadrupole moment Q (Stone, IAEA, INDC(NDS)-0833, 2021). A site's number counts its element's sites in the structure's order.", "The gradients are those of the magnetic state, whose order, uneven filling of the orbitals or slight distortion can give a site a gradient or an asymmetry that the structure's symmetry forbids. Where it makes a site's atoms differ, the largest is given. An NQR line leaves out the hyperfine field of that order, which would split it.", "The remaining notes are on the crystal's structure and ground state.", "Without a U, r²SCAN can turn an insulating sulfide or selenide with moments into a metal, as r²SCAN did GaV₄S₈ in our tests, though most such metals had no gap in HSE06 either."], "caution": "Some of these results are doubtful; see the notes after them.", "values": {"sites": {"Co1": {"Vzz_1e21_V_per_m2": 2.8, "asymmetry": 0.53, "Vzz_axis": "at 52° to its shortest bond (to S)", "isotope": "59Co", "quadrupole_coupling_size_MHz": 28.5, "highest_NQR_line_MHz": 5.92}, "Co2": {"Vzz_1e21_V_per_m2": 3.79, "asymmetry": 0.35, "Vzz_axis": "along a", "isotope": "59Co", "quadrupole_coupling_size_MHz": 38.5, "highest_NQR_line_MHz": 8.15}, "Co3": {"Vzz_1e21_V_per_m2": 4.26, "asymmetry": 0.61, "Vzz_axis": "towards a neighbouring S", "isotope": "59Co", "quadrupole_coupling_size_MHz": 43.3, "highest_NQR_line_MHz": 8.91}, "Co4": {"Vzz_1e21_V_per_m2": -2.33, "asymmetry": 0.13, "Vzz_axis": "towards a neighbouring S", "isotope": "59Co", "quadrupole_coupling_size_MHz": 23.7, "highest_NQR_line_MHz": 5.07}, "S1": {"Vzz_1e21_V_per_m2": 2.97, "asymmetry": 0.31, "isotope": "33S", "quadrupole_coupling_size_MHz": 4.99, "highest_NQR_line_MHz": 2.53}, "S2": {"Vzz_1e21_V_per_m2": -3.95, "asymmetry": 0.66, "isotope": "33S", "quadrupole_coupling_size_MHz": 6.62, "highest_NQR_line_MHz": 3.55}, "S3": {"Vzz_1e21_V_per_m2": 2.29, "asymmetry": 0.4, "isotope": "33S", "quadrupole_coupling_size_MHz": 3.85, "highest_NQR_line_MHz": 1.97}, "S4": {"Vzz_1e21_V_per_m2": 15.3, "asymmetry": 0.24, "isotope": "33S", "quadrupole_coupling_size_MHz": 25.6, "highest_NQR_line_MHz": 12.9}}}, "structure": {"cell": {"a": 9.885, "b": 10.278, "c": 5.888, "beta": 107.09}, "sites": [["Co", "2a", 0, 0, 0], ["Co", "4h", 0, 0.1604, 0.5], ["Co", "4i", 0.3528, 0, 0.5486], ["Co", "8j", 0.1392, 0.3521, 0.0527], ["S", "4i", 0.119, 0, 0.3903], ["S", "4i", 0.4166, 0, 0.2191], ["S", "8j", 0.1276, 0.1582, 0.8863], ["S", "8j", 0.1458, 0.2936, 0.3997]], "relaxed_in": "r²SCAN", "starting_structure": "a guess, made by putting other elements into another crystal's structure, and relaxing or resizing it with learned potentials"}, "ground_state": {"method": "r²SCAN", "program": "dft", "energy_above_hull_meV_per_atom": 67, "magnetic_order": "antiferromagnetic", "kind_of_order_is_decided_in_this_method": false}, "notes_on_the_results": {"notes": ["By Löwdin's projections, Co1's d orbitals hold 7.78 electrons, and dxy + dx²−y² − (dxz + dyz)/2 − dz² is +0.03, with z along the axis of Vzz; Co2's d orbitals hold 7.81 electrons, and dxy + dx²−y² − (dxz + dyz)/2 − dz² is +0.11, with z along the axis of Vzz; Co3's d orbitals hold 7.89 electrons, and dxy + dx²−y² − (dxz + dyz)/2 − dz² is +0.15, with z along the axis of Vzz. These counts move charge from anions to cations, so they compare only between sites with like neighbours, and to about 0.03 electron. A positive imbalance makes Vzz more positive, but uneven p orbitals, which aren't counted, often outweigh it.", "At S1, S2, S3 and S4, a coarser mesh of k-points may change the gradient by up to a quarter, or by 0.04 × 10²¹ V/m² where it is small.", "The remaining notes are on the crystal's structure and ground state.", "The crystal lies 67 meV per atom above another structure of this formula, a measured one (COD 1011005) in space group Fd-3m.", "The magnetic order is undecided, since the lowest states are too close to rank with confidence. DFT often gives a metal weak moments that the real one lacks, so this one's may not be real."]}, "run_times": {"this_property": ["r²SCAN single point with electric field gradients, 2 runs (21 atoms, spin-polarised): 5.5 min (324 k-points) and 13 min (768 k-points) on 16 vCPUs (Intel Xeon).", "r²SCAN single point (21 atoms, 324 k-points, spin-polarised): 5.3 min on 16 vCPUs (Intel Xeon).", "Together these used 6.2 vCPU-hours."]}}